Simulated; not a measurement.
{"formula": "TiCu3", "space_group": "Pmmn", "property": "Raman spectrum", "method": {"name": "harmonic modes at Γ, from force constants by perturbation theory in r²SCAN", "program": "The DFT code, with our own scripts for the modes and their symmetries", "known_error": "In our tests on 8 metals, half of 23 measured Raman lines were met within 2.1%, but three were 13 to 15% off."}, "notes": ["The lines' areas aren't calculated.", "The k-points can move a metal's low modes far: in our tests a denser mesh raised one by half in one metal, and made a large imaginary one real in another."], "caution": "Some of these results are doubtful; see the notes after them.", "structure": {"origin_choice": 2, "cell": {"a": 4.274, "b": 5.375, "c": 4.389}, "sites": [["Ti", "2a", 0.25, 0.25, 0.1598], ["Cu", "2b", 0.25, 0.75, 0.1818], ["Cu", "4e", 0.25, 0.5035, 0.6667]], "relaxed_in": "r²SCAN", "starting_structure": "a calculated one from the Materials Project"}, "values": {"lines_allowed_by_symmetry": 12, "strongest_line_cm-1": null, "strongest_line_percent_of_area": null, "strongest_line_efficiency_1e-9_per_cm_per_sr": null, "total_efficiency_1e-9_per_cm_per_sr": null, "lines": [{"frequency_cm-1": 116, "symmetry": "Ag", "kinetic_energy_and_motion": "Cu 83%, Ti 17%"}, {"frequency_cm-1": 119, "symmetry": "B3g", "kinetic_energy_and_motion": "Cu 73%, Ti 27%"}, {"frequency_cm-1": 148, "symmetry": "B3g", "kinetic_energy_and_motion": "Cu 88%"}, {"frequency_cm-1": 148, "symmetry": "B2g", "kinetic_energy_and_motion": "Cu 90%"}, {"frequency_cm-1": 153, "symmetry": "B2g", "kinetic_energy_and_motion": "Cu 68%, Ti 32%"}, {"frequency_cm-1": 165, "symmetry": "Ag", "kinetic_energy_and_motion": "Cu 99%"}, {"frequency_cm-1": 188, "symmetry": "Ag", "kinetic_energy_and_motion": "Cu 74%, Ti 26%"}, {"frequency_cm-1": 194, "symmetry": "B3g", "kinetic_energy_and_motion": "Cu 99%"}, {"frequency_cm-1": 195, "symmetry": "B1g", "kinetic_energy_and_motion": "Cu 100%"}, {"frequency_cm-1": 238, "symmetry": "B3g", "kinetic_energy_and_motion": "Ti 60%, Cu 40%"}, {"frequency_cm-1": 271, "symmetry": "B2g", "kinetic_energy_and_motion": "Ti 58%, Cu 42%"}, {"frequency_cm-1": 276, "symmetry": "Ag", "kinetic_energy_and_motion": "Ti 55%, Cu 45%"}], "optical_modes_by_where_symmetry_allows_them": {"Raman": "4Ag + B1g + 3B2g + 4B3g", "infrared": "3B1u + 3B2u + 2B3u", "neither Raman nor infrared": "Au"}}, "ground_state": {"method": "r²SCAN", "program": "dft", "energy_above_hull_meV_per_atom": 7, "magnetic_order": "none"}, "notes_on_the_results": {"notes": ["In r²SCAN the crystal has no gap, so any laser would be in resonance.", "A separate calculation of its harmonic spectrum, by frozen waves, found no imaginary mode at its own wavevectors."]}, "run_times": {"this_property": ["r²SCAN DFPT Γ-point phonons with their ground state (8 atoms, 882 k-points): 12 min on 16 vCPUs (AMD EPYC)."]}}